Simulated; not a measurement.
{"formula": "GaSb", "space_group": "F-43m", "property": "a dopant's or impurity's charge states, levels and formation energy", "of": {"defect": "Si on Sb's site"}, "series": ["Guests on Sb's site in GaSb (F-43m)", "Si on Sb's site in different crystals"], "results": {"r²SCAN+rVV10": {"method": {"name": "r²SCAN+rVV10 supercell at one k-point, searched from several starting structures in PBEsol, corrected for its size, and set against HSE06's band edges, with the energies of the states that are stable or nearly so from a larger supercell of 128 atoms at four k-points", "program": "VASP 6.6.1 for the supercells and the alignment of the band edges, and our DFT code for the host's permittivities, gap in HSE06 and competing phases, with our own scripts for the search, the relaxations and the size correction", "known_error": "As it's run here, 23 levels of single acceptors were 0.20 eV from measured ones on average, or 48% of their mean depth, and mostly too deep. It gave no value for 1 more, which may be the harder ones. The tests of the method as it's run here weren't blind: the calculation, and our rules for which values count, were refined after results on those cases had been seen, though nothing was fitted to them. With earlier builds and no larger supercell, a blind test missed our pass mark on 15 acceptors, whose depths were 0.20 eV from measured ones on average (75% of the mean depth), and mostly too large. Formation energies were checked only for 8 interstitial 3d metals in Si, and were 0.43 eV (16%) from measured ones on average, and mostly too low.", "formation_energies": "They are VASP's, all raised by 0.02 eV, which is our DFT code's difference from it on single points at a charge of −1, each with its own elements. That is because VASP's PAW files here are lighter."}, "values": {"host_band_gap_in_HSE06_eV": 0.88, "stable_charges": [0, -1], "transition_levels": [{"charges": "0/-1", "rests_on": "a hydrogen-like model with r²SCAN's band mass", "above_valence_band_eV": 0.02, "below_conduction_band_eV": 0.86, "kind": "shallow acceptor"}], "formation_energy_with_fermi_level_at_valence_band_top_eV": {"0": 0.53, "-1": 0.54}, "formation_energy_with_fermi_level_in_mid_gap_eV": 0.1, "growth_for_these_energies": {"favours_the_defect": "most", "chemical_potentials_from_elements_at_0_K_eV": {"Si": 0.0, "Sb": -0.42}, "in_equilibrium_with": ["elemental Ga", "elemental Si"]}}, "bader_charges": {"method": "Bader's partition of r²SCAN+rVV10's density in our DFT code, on VASP's structures and spins, in units of e. They are usually much smaller than formal charges.", "by_the_cell's_charge": {"−1": {"guest": -0.19, "atom_that_it_replaces": -0.37, "nearest_neighbours": [{"element": "Ga", "count": 4, "mean_charge": 0.32, "in_the_perfect_crystal": 0.37}]}}}, "second_code": {"method": "Our DFT code repeated the stable states in r²SCAN+rVV10 as single points on VASP's structures and spins, with its own PAW files and its own energies of the elements. It then searched each for a lower electronic state, with the spin free and the atoms held. The structures, the band edges, any change in a larger supercell and any hydrogen-like estimate are taken from the first calculation, so those aren't checked.", "formation_energy_from_the_elements_in_mid_gap": {"VASP_eV": 0.5, "dft_eV": 0.52, "difference_as_percent": 3.4}, "search_by_charge": {"−1": "It found no state more than 0.05 eV lower."}}}, "HSE06": {"method": {"name": "HSE06 supercell at one k-point, with the atoms relaxed from where r²SCAN+rVV10 left them after a search in PBEsol, and corrected for its size, with r²SCAN+rVV10's changes of energy in a larger supercell of 128 atoms at four k-points", "program": "Our DFT code, after the semilocal runs in VASP 6.6.1, with our own scripts for the search, the relaxations and the size correction", "known_error": "As it's run here, 22 levels of single acceptors were 0.12 eV from measured ones on average, or 29% of their mean depth. It gave no value for 2 more, which may be the harder ones. The tests of the method as it's run here weren't blind: the calculation, and our rules for which values count, were refined after results on those cases had been seen, though nothing was fitted to them."}, "values": {"host_band_gap_eV": 0.88, "stable_charges": [0, -1], "transition_levels": [{"charges": "0/-1", "rests_on": "a hydrogen-like model with r²SCAN's band mass", "above_valence_band_eV": 0.02, "below_conduction_band_eV": 0.86, "kind": "shallow acceptor"}]}}, "DD-RSH-CAM": {"method": {"name": "DD-RSH-CAM supercell at one k-point, with the atoms relaxed from where r²SCAN+rVV10 left them after a search in PBEsol, and corrected for its size, with r²SCAN+rVV10's changes of energy in a larger supercell of 128 atoms at four k-points", "program": "Our DFT code, after the semilocal runs in VASP 6.6.1, with our own scripts for the search, the relaxations and the size correction", "known_error": "As it's run here, 20 levels of single acceptors were 0.53 eV from measured ones on average, or 122% of their mean depth, and mostly too deep. We count that as a miss. It gave no value for 4 more, which may be the harder ones. The tests of the method as it's run here weren't blind: the calculation, and our rules for which values count, were refined after results on those cases had been seen, though nothing was fitted to them."}, "values": {"host_band_gap_eV": 1.01, "stable_charges": [0, -1], "transition_levels": [{"charges": "0/-1", "rests_on": "a hydrogen-like model with r²SCAN's band mass", "above_valence_band_eV": 0.02, "below_conduction_band_eV": 1.0, "kind": "shallow acceptor"}]}}}, "agreement": "The functionals r²SCAN+rVV10, HSE06 and DD-RSH-CAM agree that this defect can turn negative (an acceptor level), and that it is stable at a charge of 0 and −1. A level counts here however deep it is, and needn't dope the crystal. The one level that can be compared is (0/−1): r²SCAN+rVV10, HSE06 and DD-RSH-CAM make it shallow by the same hydrogen-like model, and differ by under 1% of the gap. These results aren't independent: the hybrids start from r²SCAN+rVV10's structures and spins, or from each other's, and try no other charge, and r²SCAN+rVV10 takes HSE06's band edges.", "formation_energy_from_the_elements_in_mid_gap": {"about": "The guest comes from its element at 0 K, and any atom that it replaces returns to its own, so no compound limits their chemical potentials. The Fermi level is in the middle of HSE06's gap, and each method has its own lowest charge there. The elements have r²SCAN's structures and magnetic orders in each method, but for weak moments and moves worth under 0.05 eV, and any change that r²SCAN found in a larger supercell is added in each. Unless it's noted otherwise, the r²SCAN and rev-vdW-DF2 values are VASP's, shifted by our DFT code's difference from it on single points in r²SCAN. The HSE06 value comes from the same code and supercells as its levels, with no dispersion forces. The rev-vdW-DF2 value comes from single points in VASP on r²SCAN's structures and spins, at each charge within 0.5 eV of the lowest in r²SCAN. HSE06's and rev-vdW-DF2's formation energies haven't been checked against measurements.", "r²SCAN+rVV10": {"program": "VASP, shifted towards our DFT code", "charge": -1, "energy_eV": 0.52}, "HSE06": {"program": "our DFT code", "charge": -1, "energy_eV": 0.53, "by_charge_with_fermi_level_at_valence_band_top_eV": {"−1": 0.97}}, "rev-vdW-DF2": {"program": "VASP, shifted towards our DFT code", "charge": -1, "energy_eV": 0.24}, "agreement": {"on_the_sign": "they agree", "spread_eV": 0.29, "spread_as_percent_of_the_mean_size": 67}}, "explaining_quantities": {"about": "These are for the first supercell, and the charges that came out stable, except those whose energy is only an estimate. Each functional relaxes from the last one's structure, and stops once it's predicted to gain under 8 meV more (16 in r²SCAN, after its first step), so distances may be a few hundredths of an Å off its own minimum, or still the last one's. One k-point can split bonds that should be equal, by as much as 6% for a soft centre in a narrow gap, and so a splitting of that size doesn't show a real distortion. A guest's move off its site may be false too. Orbitals are Kohn–Sham ones at the supercell's one k-point, which misses the band edges, and count from that functional's own valence-band top with no correction for the cell's charge, so they aren't transition levels. The nearest atoms needn't all be bonded.", "host_band_edges_on_r²SCAN+rVV10's_structure_with_the_mean_potentials_aligned": {"r²SCAN+rVV10": {"valence_band_top_eV": 0.0, "conduction_band_bottom_eV": 0.5}, "HSE06": {"valence_band_top_eV": -0.2, "conduction_band_bottom_eV": 0.67}}, "host_static_permittivity_in_r²SCAN_principal_values": [16.3, 16.3, 16.3], "r²SCAN+rVV10": {"moments_and_shares": "within VASP's atomic spheres", "nearest_atoms_of_the_replaced_atom_Å": {"Ga": [2.64, 2.64, 2.64, 2.64]}, "by_charge": {"-1": {"no_atom_moved_in_this_functional": true, "nearest_atoms_Å": {"Ga": [2.43, 2.43, 2.43, 2.43]}, "guest_off_its_site_Å": 0.02, "largest_move_of_a_host_atom_Å": 0.23, "the_cell's_moment_μB": 0, "highest_filled_orbital": {"eV": -0.08, "percent_on_the_guest": 2}, "lowest_empty_orbital": {"eV": 1.22, "percent_on_the_guest": 1}}}}, "HSE06": {"moments_and_shares": "Hirshfeld's and Voronoi's, in our DFT code", "nearest_atoms_of_the_replaced_atom_Å": {"Ga": [2.64, 2.64, 2.64, 2.64]}, "by_charge": {"-1": {"no_atom_moved_in_this_functional": true, "nearest_atoms_Å": {"Ga": [2.43, 2.43, 2.43, 2.43]}, "guest_off_its_site_Å": 0.02, "largest_move_of_a_host_atom_Å": 0.23, "the_cell's_moment_μB": 0, "highest_filled_orbital": {"eV": -0.15, "percent_on_the_guest": 3}, "lowest_empty_orbital": {"eV": 1.63, "percent_on_the_guest": 2}}}}, "DD-RSH-CAM": {"moments_and_shares": "Hirshfeld's and Voronoi's, in our DFT code", "nearest_atoms_of_the_replaced_atom_Å": {"Ga": [2.64, 2.64, 2.64, 2.64]}, "by_charge": {"-1": {"no_atom_moved_in_this_functional": true, "nearest_atoms_Å": {"Ga": [2.43, 2.43, 2.43, 2.43]}, "guest_off_its_site_Å": 0.02, "largest_move_of_a_host_atom_Å": 0.23, "the_cell's_moment_μB": 0, "highest_filled_orbital": {"eV": -0.12, "percent_on_the_guest": 3}, "lowest_empty_orbital": {"eV": 1.63, "percent_on_the_guest": 1}}}}}, "structure": {"host": {"relaxed_in": "r²SCAN+rVV10", "relaxed_by": "our DFT code", "cell": {"a": 6.105}, "sites": [["Ga", "4a", 0, 0, 0], ["Sb", "4c", 0.25, 0.25, 0.25]], "starting_structure": "a calculated one from the Materials Project"}, "defect_in_r²SCAN+rVV10": {"supercell_vectors_Å": [[9.157, 0.0, -9.157], [0.0, 9.157, -9.157], [9.157, 9.157, 0.0]], "the_16_nearest_atoms_from_the_guest_by_charge_Å": {"-1": [["Ga", -1.42, 1.38, 1.41], ["Ga", 1.41, 1.38, -1.42], ["Ga", 1.39, -1.43, 1.39], ["Ga", -1.39, -1.42, -1.39], ["Sb", -0.04, 3.01, 3.02], ["Sb", 3.02, 3.01, -0.04], ["Sb", 0.03, 3.0, -3.03], ["Sb", -3.03, 3.0, 0.03], ["Sb", 3.02, -0.05, 3.02], ["Sb", -3.02, -0.05, -3.02], ["Sb", -3.03, -0.01, 3.03], ["Sb", 3.03, -0.01, -3.03], ["Sb", 0.01, -3.04, 3.02], ["Sb", 3.02, -3.04, 0.01], ["Sb", -3.03, -3.04, -0.02], ["Sb", -0.02, -3.04, -3.03]]}}}, "notes": {"on all the methods": ["Charges from +1 to −1 were calculated, in a supercell of 54 atoms whose images lie 12.9 Å apart. There, at one mean-value k-point, away from Γ, VASP relaxed twelve defect structures with PBEsol, and then, with r²SCAN+rVV10, the best at each charge that the defect held. A relaxation stops, often at its first step in the second functional, once it is predicted to gain under 4 meV more in the first or 8 meV in the second (16 after its first step), and that gain is counted. One that runs out of steps may have up to 50 meV left. The size correction (after Kumagai and Oba) uses a static permittivity of 16.3. Across a direct gap of only 0.53 eV that permittivity may be too large, and so the correction too small. Of the structures in PBEsol, 4 began from random distortions, at a charge of −1. Where PBEsol left other forms near the best there, the lowest few were relaxed in r²SCAN+rVV10 too. That stage found no clearly lower state that is counted.", "At a charge of −1, it has 4 Ga at 2.43 Å, where Sb had 4 Ga at 2.64 Å.", "Only the nearest neighbours are listed, so longer bonds may be left out.", "Every value leaves out spin–orbit coupling, which in r²SCAN+rVV10 narrows the host's gap by 0.22 eV (42%).", "The host was relaxed with its symmetry kept. On a coarser k-mesh that both codes took, VASP's gap with the supercell's PAW files differs from our DFT code's in HSE06 by +0.007 eV (+0.8%), and in DD-RSH-CAM by +0.060 eV (+5.9%). The conduction-band bottom is set by our DFT code's gap, so depths below it from VASP's cells would change by as much against VASP's own.", "DD-RSH-CAM's share of exact exchange comes from the electronic permittivity in r²SCAN, and wasn't made self-consistent. Fitted to the screening in the random-phase approximation on r²SCAN's bands, its inverse range is 1.16 Å⁻¹.", "The search can still miss a lower structure. In 91 settled defects of a random sample, twelve further random starting structures at each charge that they held lowered the least energy at some Fermi level by over 0.1 eV in 11, in r²SCAN's first supercell. The median of those falls was 0.4 eV (17% of the gap), and the largest 1.9 eV. Counting unstable charges too, 27 of 424 states fell by over 0.1 eV. This record's values include no such further random structures.", "To scale any error here, 0.1 eV is 11% of this crystal's gap in HSE06. The tests and other runs of ours that the methods' notes cite mostly used earlier builds of the programs."], "on r²SCAN+rVV10": ["Aligned by the mean electrostatic potential, HSE06's valence-band top lies 0.20 eV below r²SCAN+rVV10's, and its conduction-band bottom 0.18 eV above r²SCAN+rVV10's, whose gap is 0.50 eV with the supercell's settings. Unless it is said below, a deep level stays put while those edges move, so its depth changes by that edge's shift.", "With r²SCAN+rVV10, VASP also relaxed the states that are stable or nearly so in a larger supercell, of 128 atoms whose images lie 17.3 Å apart, and corrected them likewise. That changed their energies by −0.01 eV at −1. In that cell they and the perfect crystal were last relaxed with four k-points in place of one, which by itself changed their energies by up to 0.01 eV. The results include those changes, while the structures are the first cell's. Any other charge takes the change of the nearest one that was repeated. Counting from the valence-band top, the first cell alone gave (0/−1) shallow, about 0.016 eV from the valence-band top by a hydrogen-like model.", "The level (0/−1) is shallow: no deeper state of its hole was found by a search that began in PBEsol, and a hydrogen-like model with a calculated band mass of 0.31 free-electron masses binds it by roughly 0.016 eV.", "With the Fermi level less than 0.34 eV below the conduction-band bottom its energy is below zero, so it would form until it had pushed the Fermi level back.", "The chemical potentials rest on energies at 0 K in r²SCAN+rVV10, by our DFT code, of the elements, the host and any competing phases, each relaxed within its symmetry and searched for lower magnetic states in small cells. Those phases were picked from lists of known and predicted crystals by earlier calculations and learned potentials' estimates, so one may have been missed. Unmeasured cells that seem to be only the host with a little of the guest weren't counted."], "on HSE06": ["Our DFT code then relaxed the perfect cell and two of the defect's structures in HSE06, on the same lattice but without dispersion forces. The perfect cell's atoms hardly moved. The valence-band top is the perfect cell's highest level, moved by HSE06's step from its k-point to the true top, and the gap of 0.9 eV is HSE06's by our DFT code.", "At each structure's end our DFT code searched for a lower electronic state, with the net spin free. The atoms were held in that search, so it can miss a state that is lower only once they have moved. For the states that count it found none more than 0.03 eV lower.", "With r²SCAN+rVV10, VASP also relaxed the states that are stable or nearly so in a larger supercell, of 128 atoms whose images lie 17.3 Å apart, and corrected them likewise. That changed their energies by −0.01 eV at −1. In that cell they and the perfect crystal were last relaxed with four k-points in place of one, which by itself changed their energies by up to 0.01 eV. HSE06 wasn't run in that cell, and its energies at those charges are given the same changes. Any other charge takes the change of the nearest one that was repeated.", "As the Fermi level rises through the gap, the defect's charge goes from 0 to −1. (0/−1) is shallow: no deeper state of its hole was found, and a hydrogen-like model with a calculated band mass of 0.31 free-electron masses binds it by roughly 0.016 eV. No positive state was found to be stable in the gap.", "Counting from the valence-band top, the study from r²SCAN+rVV10's energies, in the same gap, has (0/−1) shallow, about 0.016 eV from the valence-band top by a hydrogen-like model.", "In HSE06 some of the charge is in a band at a charge of 0, so that state is left out.", "The defect's own relaxation in HSE06 gained 0.00 eV at −1.", "These further numbers aren't settled. A state at a charge of 0 isn't counted, since some of the charge is in a band. If it is counted, then by HSE06's own states, at 0 and −1, (0/−1) lies 0.03 eV above the valence-band top. The energy of so spread a hole depends on the cell. At its one k-point, the perfect crystal's highest filled level lies 0.20 eV below the valence-band top, and the hole gains up to 0.09 eV by exchange with itself.", "A shallow level's depth isn't the hybrid's own, since the model takes the mass and permittivity that the study in r²SCAN used."], "on DD-RSH-CAM": ["Our DFT code then relaxed the perfect cell and two of the defect's structures in DD-RSH-CAM, on the same lattice but without dispersion forces. The perfect cell's atoms hardly moved. The valence-band top is the perfect cell's highest level, moved by DD-RSH-CAM's step from its k-point to the true top, and the gap of 1.0 eV is DD-RSH-CAM's by our DFT code. DD-RSH-CAM's share of exact exchange falls from 100% at short range to 7% at long range, which is the inverse of the crystal's electronic permittivity, and is half way between at 0.4 Å.", "At each structure's end our DFT code searched for a lower electronic state, with the net spin free. The atoms were held in that search, so it can miss a state that is lower only once they have moved. For the states that count it found none more than 0.03 eV lower.", "With r²SCAN+rVV10, VASP also relaxed the states that are stable or nearly so in a larger supercell, of 128 atoms whose images lie 17.3 Å apart, and corrected them likewise. That changed their energies by −0.01 eV at −1. In that cell they and the perfect crystal were last relaxed with four k-points in place of one, which by itself changed their energies by up to 0.01 eV. DD-RSH-CAM wasn't run in that cell, and its energies at those charges are given the same changes. Any other charge takes the change of the nearest one that was repeated.", "As the Fermi level rises through the gap, the defect's charge goes from 0 to −1. (0/−1) is shallow: no deeper state of its hole was found, and a hydrogen-like model with a calculated band mass of 0.31 free-electron masses binds it by roughly 0.016 eV. No positive state was found to be stable in the gap.", "Counting from the valence-band top, the study from r²SCAN+rVV10's energies, in HSE06's gap of 0.9 eV, has (0/−1) shallow, about 0.016 eV from the valence-band top by a hydrogen-like model.", "In DD-RSH-CAM some of the charge is in a band at a charge of 0, so that state is left out.", "The defect's own relaxation in DD-RSH-CAM gained 0.00 eV at −1.", "These further numbers aren't settled. A state at a charge of 0 isn't counted, since some of the charge is in a band. If it is counted, then by DD-RSH-CAM's own states, at 0 and −1, (0/−1) lies 0.09 eV above the valence-band top. The energy of so spread a hole depends on the cell. At its one k-point, the perfect crystal's highest filled level lies 0.17 eV below the valence-band top, and the hole gains up to 0.11 eV by exchange with itself.", "A shallow level's depth isn't the hybrid's own, since the model takes the mass and permittivity that the study in r²SCAN used."]}, "run_times": ["HSE06 single point, with a search for lower states, in our DFT code (54 atoms): 175 s on 8 vCPUs (AMD EPYC).", "HSE06 relaxation, with a search for lower states, in our DFT code, 3 runs (54 atoms): 77 to 243 s each on 8 vCPUs (AMD EPYC).", "HSE06 band edges of the host in our DFT code (2 atoms): 7 s on 16 vCPUs (AMD EPYC).", "DD-RSH-CAM single point, with a search for lower states, in our DFT code (54 atoms): 216 s on 8 vCPUs (AMD EPYC).", "DD-RSH-CAM relaxation, with a search for lower states, in our DFT code, 3 runs (54 atoms): 134 to 371 s each on 8 vCPUs (AMD EPYC).", "DD-RSH-CAM band edges of the host in our DFT code (2 atoms): 6 s on 16 vCPUs (AMD EPYC).", "HSE06 single point of a reference in our DFT code, 2 runs (2 atoms): 7 to 18 s each on 8 vCPUs (AMD EPYC).", "r²SCAN+rVV10 single point, with a search for lower states, in our DFT code, 2 runs (54 atoms): 44 to 49 s each on 8 vCPUs (AMD EPYC).", "r²SCAN+rVV10 single point of a reference in our DFT code, 2 runs (2 atoms): 5 s each on 8 vCPUs (AMD EPYC, Intel Xeon)."]}